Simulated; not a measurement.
{"formula": "LaNi3", "space_group": "R-3m", "property": "surface energy and work function", "of": {"face": "(0 1 -1 2)", "termination": "3 Ni, with La at 0.25 Å beneath it as cut"}, "method": {"name": "r²SCAN on a slab", "program": "dft", "known_error": "In our r²SCAN tests on four faces of Fe and Ni, work functions were 0.25 to 1.0 eV too low, and Fe's mean surface energy matched measurement; other magnets' are untested."}, "notes": ["The slab was started in the crystal's magnetic order, and no other was tried at the face.", "The surface stress is rough: in our test on one face of a metal, it went from 0.8 to 1.9 N/m with the mesh and the thickness.", "The cut breaks 31.8 La–Ni (2.89 to 3.22 Å), 22.7 Ni–Ni (2.45 to 2.89 Å) and 4.5 La–La (3.23 Å) bonds per nm², for the two new faces together.", "The slab is bare and stoichiometric. A learned potential (PET-OMat) chose its cut and starting positions, from which r²SCAN relaxed it. A reconstruction may have been missed, and no other thickness was tried."], "caution": "The crystal's structure or ground state is in some doubt; see the notes after the results.", "structure": {"cell": {"a": 5.013, "c": 24.851}, "sites": [["La", "3a", 0, 0, 0], ["La", "6c", 0, 0, 0.1378], ["Ni", "3b", 0, 0, 0.5], ["Ni", "6c", 0, 0, 0.3324], ["Ni", "18h", 0.1674, 0.8326, 0.2533]], "relaxed_in": "r²SCAN", "starting_structure": "a measured one from the Crystallography Open Database", "slab": {"atoms": 36, "thickness_A": 12.3, "surface_cell": {"a": 5.01, "b": 8.77, "gamma": 90.0}}}, "values": {"surface_energy_J_per_m2": 1.49, "work_function_eV": 3.35, "tensile_surface_stress_averaged_over_directions_N_per_m": 2.0, "outer_atoms_move_out_from_slab_middle_A": {"Ni": -0.25}}, "ground_state": {"method": "r²SCAN", "program": "dft", "energy_above_hull_meV_per_atom": 7, "magnetic_order": "ferromagnetic", "kind_of_order_is_decided_in_this_method": false}, "notes_on_the_results": {"notes": ["The remaining notes are on the crystal's structure and ground state.", "The magnetic order is undecided, since the lowest states are too close to rank with confidence. DFT often gives a metal weak moments that the real one lacks, so this one's may not be real."]}, "run_times": {"this_property": ["The learned potential PET-OMat, first guess at the structure, which DFT may not use (12 atoms): 10 s on 4 vCPUs (AMD EPYC).", "The learned potential PET-OMat, screening and relaxations of candidate slabs, 3 runs (at most 96 atoms): from 91 s (1 face) to 5.7 min (13 faces) on 16 vCPUs (AMD EPYC), summing to 9.3 min.", "r²SCAN relaxation in a fixed cell, 5 runs (spin-polarised, cell with vacuum): from 49 s (24 atoms, 64 k-points, 4 steps) to 29 min (72 atoms, 20 k-points, 24 steps) on 16 vCPUs (AMD EPYC), summing to 43 min.", "r²SCAN single point, 10 runs (spin-polarised): from 63 s (24 atoms, 121 k-points, cell with vacuum) to 10 min (36 atoms, 121 k-points, cell with vacuum) on 16 vCPUs (AMD EPYC), summing to 46 min.", "Together these used 26 vCPU-hours.", "These runs were for 5 cuts of its faces together."]}}